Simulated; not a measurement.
{"material": "MgEr on SiGe(110)", "family": "metallic compounds on silicon and germanium", "design": {"semiconductor": "SiGe", "face": "(110)", "contact": "MgEr"}, "name": "MgEr on SiGe(110)", "semiconductor": "SiGe", "semiconductor_face": "(110)", "contact": "MgEr", "contact_structure": "relaxed from COD 1524576", "contact_space_group": "Pm-3m", "spin": "none, so any magnetic order is left out", "terminating_element": null, "segregated_element": null, "method": "Periodic cells of alternating semiconductor and contact, each with two interfaces and its own orientation of the contact, which takes the strain. The learned potential PET-MAD chose each cell's endings and arrangement. Our DFT code then relaxed all but the semiconductor's middle in r²SCAN (PAW, 480 eV). A barrier joins r²SCAN's Fermi level to the bulk's HSE06 band edges through the electrostatic potential in that middle, with spin–orbit coupling in the valence edge. It and the interface energy are means of the cell's two interfaces. The interface energy is against the bulk semiconductor and the strained contact, whose strain energy is the learned potential's, at the chemical potentials given, which are in the middle of any range that is left free, and against the pure element for any added atoms. That with no reservoir has each cell at the potentials that favour it least, of those that the two crystals allow. A relaxation has settled once its forces are under 0.12 eV/Å and the next step promises under 0.03 eV, or once they are under 0.35 eV/Å and two steps have gained under 0.03 eV.", "check_against_measurements": {"summary": "This method failed its comparison with measurements on such contacts. Against published barriers of 12 compound contacts on Si and Ge, half of them sputtered nitrides and most with one reading, it was 0.30 eV off (root mean square). The difference between two contacts was 0.36 eV off, which is worse than the 0.26 eV of predicting none, and had the right sign in only 7 of 18 pairs that differ by 0.2 eV or more. Three of the nitrides, including the worst miss, had an amorphous layer at the interface, which the calculation lacks, but it fails without them too. SiGe and interface energies are unchecked. So these values are this method's, and aren't known to be a real contact's.", "properties": {}}, "known_limit": "Where our DFT code holds a lanthanide's 4f shell in the core, it uses pslibrary's PAW files with an added f projector. That projector was set by agreement with VASP, so a repeat in VASP isn't wholly independent.", "notes": ["the 4f electrons of Er are held in the core, as for a trivalent atom", "every interface is clean and at 0 K; the search lets the outer 3 to 4 Å of each crystal mix, which for a reactive metal can take up most or all of the contact, as that may be only 11 Å thick", "the search is short and can miss the lowest arrangement, and the barriers have no image lowering or band bending", "the k-mesh is shifted to leave out the zone's centre, so states at a band's very edge aren't sampled; a negative barrier means that the Fermi level lies in the band, and its size is rough", "VASP supplied the band edges' small steps from the k-mesh to the true extrema, and the spin–orbit shift", "the learned potential was given Y in place of Er", "SiGe is an ordered crystal, which stands for the alloy with equal parts"], "caution": "Some of these results are doubtful; see the notes after them.", "electron_barrier_eV": 0.47, "hole_barrier_eV": 0.56, "hse06_band_gap_eV": 1.03, "interface_energy_J_per_m2": -1.07, "interface_energy_with_no_reservoir_J_per_m2": -0.99, "values_are": "means over the cells", "cells_without_a_result": 0, "barrier_standard_error_eV": 0.13, "barrier_standard_error_is": "from the difference between a cell's two interfaces", "chemical_potentials_against_the_elements_eV": {"Si": 0.01, "Ge": 0.01, "Mg": -0.09, "Er": -0.09}, "cells": [{"contact_face": "(110)", "contact_strains_percent": [4.2, 4.2], "area_angstrom2": 43.5, "formula": "Er15Ge25Mg10Si23", "electron_barrier_eV": 0.39, "hole_barrier_eV": 0.65, "interface_energy_J_per_m2": -1.11, "rough_electron_barriers_at_the_semiconductors_upper_and_lower_faces_from_the_field_in_its_middle_eV": [0.27, 0.5], "depth_of_the_deepest_atom_whose_bonding_differs_from_the_bulks_angstrom": 4.0, "k_mesh": [4, 4, 1], "largest_force_eV_per_angstrom": 0.102, "relaxation_settled": true, "thickest_mixed_layer_angstrom": 4.7, "contact_atoms": 25, "contact_atoms_over_3.6_angstrom_from_the_semiconductors": 9, "structure_from_the_learned_potential": {"lattice_angstrom": [[3.921, 5.545, 0.0], [-3.921, 5.545, 0.0], [0.548, 4.966, 39.296]], "species": ["Er", "Er", "Mg", "Mg", "Ge", "Mg", "Er", "Er", "Ge", "Si", "Ge", "Er", "Si", "Er", "Si", "Si", "Si", "Ge", "Ge", "Si", "Si", "Ge", "Ge", "Si", "Si", "Ge", "Ge", "Si", "Si", "Ge", "Ge", "Si", "Si", "Ge", "Ge", "Si", "Si", "Ge", "Ge", "Si", "Si", "Ge", "Ge", "Si", "Si", "Ge", "Ge", "Ge", "Ge", "Si", "Si", "Si", "Si", "Ge", "Ge", "Er", "Er", "Mg", "Er", "Ge", "Ge", "Er", "Er", "Mg", "Mg", "Er", "Er", "Mg", "Mg", "Er", "Er", "Mg", "Mg"], "cartesian_positions_angstrom": [[1.458, 7.981, -16.029], [1.359, 2.722, -15.778], [-0.371, 10.802, -15.754], [-0.714, 5.387, -15.766], [-0.863, 3.366, -13.811], [0.135, 8.698, -13.247], [1.316, 5.242, -13.019], [-2.093, 6.096, -12.732], [-1.778, 8.613, -10.901], [-0.361, 10.671, -11.369], [0.227, 7.114, -10.997], [-0.824, 2.537, -10.983], [-0.869, 5.209, -10.004], [1.88, 5.487, -9.113], [1.882, 2.645, -8.186], [-3.023, 6.009, -9.453], [1.936, 8.17, -7.972], [-0.14, 4.064, -7.766], [0.123, 9.698, -7.8], [-3.877, 5.551, -5.858], [-0.028, 5.563, -5.879], [-1.958, 7.012, -5.957], [1.974, 6.906, -5.889], [-1.96, 8.317, -3.921], [-1.96, 2.772, -3.921], [0.0, 9.703, -3.921], [0.0, 4.158, -3.921], [0.0, 0.0, -1.96], [0.0, 5.545, -1.96], [-1.96, 6.931, -1.96], [1.96, 6.931, -1.96], [-1.96, 8.317, 0.0], [-1.96, 2.772, 0.0], [0.0, 9.703, 0.0], [0.0, 4.158, 0.0], [-3.921, 5.545, 1.96], [0.0, 5.545, 1.96], [-1.96, 6.931, 1.96], [1.96, 6.931, 1.96], [1.96, 2.772, 3.921], [-1.96, 2.772, 3.921], [0.0, 9.703, 3.921], [0.0, 4.158, 3.921], [-3.924, 5.553, 5.862], [-0.006, 5.549, 5.87], [-1.963, 6.937, 5.904], [1.957, 6.935, 5.904], [-0.005, 9.726, 7.818], [-0.002, 4.156, 7.823], [-1.954, 8.295, 7.915], [1.943, 8.298, 7.912], [-0.008, 11.134, 9.773], [-0.011, 5.598, 9.746], [1.95, 7.03, 10.009], [-1.967, 7.03, 10.012], [1.961, 4.11, 11.339], [-1.979, 4.105, 11.345], [-0.024, 1.242, 12.512], [-0.012, 6.815, 12.484], [-0.002, 4.0, 13.392], [-0.012, 9.595, 13.41], [1.948, 4.962, 15.259], [-1.957, 4.903, 15.271], [0.072, 2.233, 15.517], [-0.064, 7.791, 15.636], [2.009, 7.475, 18.137], [-2.007, 7.484, 18.221], [-0.008, 4.706, 18.05], [0.012, 10.176, 18.045], [1.953, 4.821, 20.762], [-1.961, 4.814, 20.796], [-0.08, 2.087, 20.817], [0.081, 7.626, 20.745]]}, "structure_relaxed_in_r2scan": {"lattice_angstrom": [[3.921, 5.545, 0.0], [-3.921, 5.545, 0.0], [0.546, 4.982, 38.939]], "species": ["Er", "Er", "Mg", "Mg", "Ge", "Mg", "Er", "Er", "Ge", "Si", "Ge", "Er", "Si", "Er", "Si", "Si", "Si", "Ge", "Ge", "Si", "Si", "Ge", "Ge", "Si", "Si", "Ge", "Ge", "Si", "Si", "Ge", "Ge", "Si", "Si", "Ge", "Ge", "Si", "Si", "Ge", "Ge", "Si", "Si", "Ge", "Ge", "Si", "Si", "Ge", "Ge", "Ge", "Ge", "Si", "Si", "Si", "Si", "Ge", "Ge", "Er", "Er", "Mg", "Er", "Ge", "Ge", "Er", "Er", "Mg", "Mg", "Er", "Er", "Mg", "Mg", "Er", "Er", "Mg", "Mg"], "cartesian_positions_angstrom": [[1.443, 8.025, -15.886], [1.373, 2.791, -15.599], [-0.399, 10.906, -15.575], [-0.711, 5.44, -15.598], [-0.883, 3.402, -13.713], [0.166, 8.704, -13.118], [1.235, 5.181, -12.782], [-2.062, 6.114, -12.586], [-1.77, 8.6, -10.814], [-0.378, 10.734, -11.306], [0.248, 7.142, -10.898], [-0.772, 2.494, -10.876], [-0.843, 5.199, -9.949], [1.919, 5.491, -9.034], [1.841, 2.638, -8.205], [-3.01, 6.009, -9.424], [1.941, 8.16, -7.963], [-0.144, 4.074, -7.766], [0.114, 9.664, -7.816], [-3.889, 5.519, -5.873], [-0.029, 5.57, -5.873], [-1.976, 7.005, -5.97], [1.977, 6.908, -5.882], [-1.96, 8.317, -3.921], [-1.96, 2.772, -3.921], [0.0, 9.703, -3.921], [0.0, 4.158, -3.921], [0.0, 0.0, -1.96], [0.0, 5.545, -1.96], [-1.96, 6.931, -1.96], [1.96, 6.931, -1.96], [-1.96, 8.317, 0.0], [-1.96, 2.772, 0.0], [0.0, 9.703, 0.0], [0.0, 4.158, 0.0], [-3.921, 5.545, 1.96], [0.0, 5.545, 1.96], [-1.96, 6.931, 1.96], [1.96, 6.931, 1.96], [1.96, 2.772, 3.921], [-1.96, 2.772, 3.921], [0.0, 9.703, 3.921], [0.0, 4.158, 3.921], [-3.922, 5.546, 5.87], [-0.002, 5.544, 5.872], [-1.961, 6.936, 5.898], [1.957, 6.935, 5.899], [-0.002, 9.737, 7.843], [-0.004, 4.137, 7.828], [-1.942, 8.302, 7.893], [1.936, 8.299, 7.894], [0.0, 11.153, 9.794], [-0.007, 5.588, 9.75], [1.925, 7.048, 10.006], [-1.935, 7.051, 10.006], [2.002, 4.13, 11.32], [-2.003, 4.119, 11.336], [0.014, 1.198, 12.586], [-0.014, 6.762, 12.459], [0.013, 3.932, 13.322], [-0.014, 9.576, 13.391], [1.912, 4.977, 15.115], [-1.912, 4.845, 15.139], [0.128, 2.233, 15.495], [-0.118, 7.787, 15.55], [1.979, 7.537, 18.02], [-1.988, 7.484, 18.146], [0.014, 4.724, 17.966], [-0.027, 10.219, 17.91], [1.958, 4.851, 20.626], [-1.985, 4.814, 20.654], [-0.081, 2.098, 20.655], [0.066, 7.615, 20.616]]}}, {"contact_face": "(100)", "contact_strains_percent": [4.2, -1.8], "area_angstrom2": 87.0, "formula": "Er25Ge50Mg18Si48", "electron_barrier_eV": 0.56, "hole_barrier_eV": 0.48, "interface_energy_J_per_m2": -1.02, "rough_electron_barriers_at_the_semiconductors_upper_and_lower_faces_from_the_field_in_its_middle_eV": [0.8, 0.32], "depth_of_the_deepest_atom_whose_bonding_differs_from_the_bulks_angstrom": 3.9, "k_mesh": [6, 2, 1], "largest_force_eV_per_angstrom": 0.044, "relaxation_settled": true, "thickest_mixed_layer_angstrom": 5.7, "contact_atoms": 43, "contact_atoms_over_3.6_angstrom_from_the_semiconductors": 6, "structure_from_the_learned_potential": {"lattice_angstrom": [[0.0, 5.545, 0.0], [-15.682, 0.0, 0.0], [0.828, -1.737, 36.963]], "species": ["Ge", "Si", "Ge", "Mg", "Mg", "Mg", "Si", "Mg", "Mg", "Er", "Er", "Mg", "Er", "Si", "Si", "Si", "Er", "Ge", "Ge", "Er", "Si", "Ge", "Ge", "Ge", "Si", "Er", "Si", "Si", "Ge", "Si", "Si", "Ge", "Ge", "Si", "Si", "Si", "Si", "Ge", "Ge", "Ge", "Ge", "Ge", "Si", "Si", "Si", "Si", "Ge", "Ge", "Ge", "Ge", "Si", "Si", "Si", "Si", "Ge", "Ge", "Ge", "Ge", "Si", "Si", "Si", "Si", "Ge", "Ge", "Ge", "Ge", "Si", "Si", "Si", "Si", "Ge", "Ge", "Ge", "Ge", "Si", "Si", "Si", "Si", "Ge", "Ge", "Ge", "Ge", "Si", "Si", "Si", "Si", "Ge", "Ge", "Ge", "Ge", "Si", "Ge", "Ge", "Ge", "Si", "Si", "Ge", "Si", "Er", "Ge", "Ge", "Si", "Si", "Er", "Si", "Ge", "Ge", "Si", "Er", "Ge", "Ge", "Ge", "Er", "Er", "Er", "Er", "Mg", "Mg", "Mg", "Mg", "Mg", "Mg", "Si", "Er", "Er", "Er", "Er", "Er", "Er", "Mg", "Mg", "Mg", "Mg", "Mg", "Mg", "Er", "Er", "Er", "Er", "Er", "Er"], "cartesian_positions_angstrom": [[-9.48, 4.901, -15.547], [-12.54, 2.171, -14.81], [-4.563, 5.555, -14.679], [-1.849, 2.332, -14.686], [-15.469, 4.681, -14.626], [-7.754, 2.844, -14.268], [-10.615, 3.459, -13.916], [-10.503, 0.753, -13.47], [-4.675, 2.985, -13.498], [-2.582, 5.531, -12.475], [-14.8, 1.518, -12.628], [-12.924, 4.246, -12.798], [-6.28, 0.196, -12.318], [-1.862, 2.767, -11.989], [-15.607, 4.246, -11.926], [-6.939, 3.04, -11.749], [-9.872, 3.774, -10.837], [-10.693, 0.964, -10.881], [-12.751, 2.519, -10.649], [-4.335, 3.034, -10.4], [-4.319, 5.779, -10.007], [-2.103, 1.436, -9.827], [-6.699, 1.577, -9.745], [-15.83, 0.09, -9.949], [-8.9, 0.763, -9.227], [-13.114, 5.385, -9.683], [-13.564, 2.639, -8.122], [-9.654, 2.516, -7.753], [-3.994, 4.371, -7.892], [-2.007, 2.862, -7.893], [-6.038, 2.98, -7.843], [-8.051, 4.303, -7.816], [-15.612, 4.082, -7.962], [-11.734, -0.1, -5.933], [-7.851, 0.024, -5.816], [-3.95, 0.08, -5.871], [0.025, -0.044, -5.962], [-13.688, 1.36, -5.979], [-9.817, 1.309, -5.744], [-5.918, 1.461, -5.924], [-1.943, 1.405, -5.93], [-11.534, 3.98, -7.867], [-9.802, 2.772, -3.921], [-5.881, 2.772, -3.921], [-1.96, 2.772, -3.921], [-13.722, 2.772, -3.921], [-11.762, 4.158, -3.921], [-7.841, 4.158, -3.921], [-3.921, 4.158, -3.921], [0.0, 4.158, -3.921], [-7.841, 0.0, -1.96], [-3.921, 0.0, -1.96], [0.0, 0.0, -1.96], [-11.762, 0.0, -1.96], [-9.802, 1.386, -1.96], [-5.881, 1.386, -1.96], [-1.96, 1.386, -1.96], [-13.722, 1.386, -1.96], [-5.881, 2.772, 0.0], [-1.96, 2.772, 0.0], [-13.722, 2.772, 0.0], [-9.802, 2.772, 0.0], [-7.841, 4.158, 0.0], [-3.921, 4.158, 0.0], [0.0, 4.158, 0.0], [-11.762, 4.158, 0.0], [-3.921, 0.0, 1.96], [0.0, 0.0, 1.96], [-11.762, 0.0, 1.96], [-7.841, 0.0, 1.96], [-5.881, 1.386, 1.96], [-1.96, 1.386, 1.96], [-13.722, 1.386, 1.96], [-9.802, 1.386, 1.96], [-1.96, 2.772, 3.921], [-13.722, 2.772, 3.921], [-9.802, 2.772, 3.921], [-5.881, 2.772, 3.921], [-3.921, 4.158, 3.921], [0.0, 4.158, 3.921], [-11.762, 4.158, 3.921], [-7.841, 4.158, 3.921], [0.011, 0.025, 5.848], [-11.79, -0.086, 5.97], [-7.825, -0.009, 5.926], [-3.938, 0.052, 5.849], [-1.962, 1.413, 5.882], [-13.703, 1.381, 5.889], [-9.829, 1.324, 5.877], [-5.885, 1.438, 5.889], [-1.963, 2.868, 7.797], [-3.953, 4.306, 7.873], [-15.595, 4.288, 7.826], [-7.782, 4.035, 7.845], [-5.822, 2.676, 7.953], [-9.771, 2.682, 7.854], [-11.806, 4.034, 8.011], [-13.851, 2.667, 7.926], [-3.898, 1.551, 9.686], [-14.315, 1.024, 9.712], [-9.726, 1.243, 9.778], [-11.994, 0.05, 9.953], [-8.042, 4.839, 10.101], [-1.395, 4.362, 10.233], [-4.363, 4.356, 10.585], [-1.266, 1.552, 11.214], [-6.144, 0.269, 11.423], [-8.989, 3.03, 11.47], [-11.94, 2.599, 11.55], [-14.834, 3.034, 11.695], [-3.286, 2.931, 12.26], [-11.977, 5.294, 12.39], [-6.238, 2.979, 12.47], [-9.064, 0.28, 12.598], [-14.827, 0.252, 12.881], [-3.147, 0.167, 13.162], [-1.022, 2.972, 13.635], [-9.256, 3.091, 14.408], [-6.273, 0.31, 14.524], [-13.799, 3.181, 14.56], [-11.676, 0.77, 14.754], [-3.861, 3.0, 14.936], [-1.14, 0.675, 15.33], [-11.584, 3.338, 16.88], [-9.027, 0.39, 16.549], [-0.969, 3.485, 16.698], [-14.209, 0.499, 16.689], [-6.576, 3.182, 16.48], [-3.784, 0.32, 16.696], [-11.587, 0.591, 18.635], [-8.956, 3.093, 18.649], [-1.118, 0.704, 18.586], [-14.201, 3.096, 18.78], [-6.483, 0.559, 18.513], [-3.782, 3.104, 18.258], [-11.571, 3.238, 20.918], [-9.084, 0.346, 20.504], [-1.44, 3.377, 20.427], [-14.15, 0.299, 20.493], [-6.039, 3.409, 20.471], [-3.831, 0.481, 20.332]]}, "structure_relaxed_in_r2scan": {"lattice_angstrom": [[0.0, 5.545, 0.0], [-15.682, 0.0, 0.0], [0.872, -1.725, 36.7]], "species": ["Ge", "Si", "Ge", "Mg", "Mg", "Mg", "Si", "Mg", "Mg", "Er", "Er", "Mg", "Er", "Si", "Si", "Si", "Er", "Ge", "Ge", "Er", "Si", "Ge", "Ge", "Ge", "Si", "Er", "Si", "Si", "Ge", "Si", "Si", "Ge", "Ge", "Si", "Si", "Si", "Si", "Ge", "Ge", "Ge", "Ge", "Ge", "Si", "Si", "Si", "Si", "Ge", "Ge", "Ge", "Ge", "Si", "Si", "Si", "Si", "Ge", "Ge", "Ge", "Ge", "Si", "Si", "Si", "Si", "Ge", "Ge", "Ge", "Ge", "Si", "Si", "Si", "Si", "Ge", "Ge", "Ge", "Ge", "Si", "Si", "Si", "Si", "Ge", "Ge", "Ge", "Ge", "Si", "Si", "Si", "Si", "Ge", "Ge", "Ge", "Ge", "Si", "Ge", "Ge", "Ge", "Si", "Si", "Ge", "Si", "Er", "Ge", "Ge", "Si", "Si", "Er", "Si", "Ge", "Ge", "Si", "Er", "Ge", "Ge", "Ge", "Er", "Er", "Er", "Er", "Mg", "Mg", "Mg", "Mg", "Mg", "Mg", "Si", "Er", "Er", "Er", "Er", "Er", "Er", "Mg", "Mg", "Mg", "Mg", "Mg", "Mg", "Er", "Er", "Er", "Er", "Er", "Er"], "cartesian_positions_angstrom": [[-9.506, 4.899, -15.463], [-12.526, 2.184, -14.708], [-4.632, 5.314, -14.667], [-1.822, 2.35, -14.706], [-15.489, 4.72, -14.646], [-7.725, 2.768, -14.209], [-10.576, 3.428, -13.802], [-10.556, 0.733, -13.412], [-4.592, 2.93, -13.332], [-2.643, 5.572, -12.501], [-14.792, 1.492, -12.587], [-12.972, 4.176, -12.813], [-6.216, 0.186, -12.279], [-1.9, 2.776, -12.002], [-15.676, 4.241, -11.932], [-6.981, 3.045, -11.663], [-9.886, 3.731, -10.821], [-10.659, 0.903, -10.831], [-12.71, 2.41, -10.626], [-4.325, 3.089, -10.356], [-4.305, 5.848, -10.078], [-2.1, 1.446, -9.836], [-6.652, 1.559, -9.727], [-15.815, 0.124, -9.95], [-8.859, 0.775, -9.194], [-13.113, 5.248, -9.846], [-13.591, 2.599, -8.121], [-9.668, 2.546, -7.736], [-3.992, 4.417, -7.909], [-2.014, 2.874, -7.899], [-6.029, 2.992, -7.845], [-8.049, 4.321, -7.821], [-15.612, 4.108, -7.976], [-11.73, -0.11, -5.932], [-7.845, 0.03, -5.807], [-3.948, 0.09, -5.864], [0.026, -0.044, -5.96], [-13.688, 1.36, -5.971], [-9.815, 1.306, -5.737], [-5.919, 1.478, -5.927], [-1.944, 1.416, -5.937], [-11.586, 3.99, -7.892], [-9.802, 2.772, -3.921], [-5.881, 2.772, -3.921], [-1.96, 2.772, -3.921], [-13.722, 2.772, -3.921], [-11.762, 4.158, -3.921], [-7.841, 4.158, -3.921], [-3.921, 4.158, -3.921], [0.0, 4.158, -3.921], [-7.841, 0.0, -1.96], [-3.921, 0.0, -1.96], [0.0, 0.0, -1.96], [-11.762, 0.0, -1.96], [-9.802, 1.386, -1.96], [-5.881, 1.386, -1.96], [-1.96, 1.386, -1.96], [-13.722, 1.386, -1.96], [-5.881, 2.772, 0.0], [-1.96, 2.772, 0.0], [-13.722, 2.772, 0.0], [-9.802, 2.772, 0.0], [-7.841, 4.158, 0.0], [-3.921, 4.158, 0.0], [0.0, 4.158, 0.0], [-11.762, 4.158, 0.0], [-3.921, 0.0, 1.96], [0.0, 0.0, 1.96], [-11.762, 0.0, 1.96], [-7.841, 0.0, 1.96], [-5.881, 1.386, 1.96], [-1.96, 1.386, 1.96], [-13.722, 1.386, 1.96], [-9.802, 1.386, 1.96], [-1.96, 2.772, 3.921], [-13.722, 2.772, 3.921], [-9.802, 2.772, 3.921], [-5.881, 2.772, 3.921], [-3.921, 4.158, 3.921], [0.0, 4.158, 3.921], [-11.762, 4.158, 3.921], [-7.841, 4.158, 3.921], [-0.001, 0.025, 5.855], [-11.784, -0.076, 5.953], [-7.819, 0.003, 5.924], [-3.94, 0.05, 5.857], [-1.97, 1.418, 5.89], [-13.705, 1.38, 5.894], [-9.829, 1.332, 5.877], [-5.879, 1.446, 5.899], [-1.981, 2.837, 7.823], [-3.932, 4.344, 7.927], [-15.634, 4.265, 7.816], [-7.78, 4.052, 7.848], [-5.808, 2.695, 7.956], [-9.764, 2.696, 7.845], [-11.808, 4.056, 7.993], [-13.855, 2.684, 7.918], [-3.878, 1.562, 9.662], [-14.251, 1.052, 9.723], [-9.739, 1.254, 9.787], [-11.959, 0.069, 9.932], [-8.092, 4.829, 10.107], [-1.35, 4.368, 10.216], [-4.323, 4.404, 10.638], [-1.262, 1.551, 11.186], [-6.158, 0.277, 11.382], [-8.972, 3.008, 11.448], [-11.9, 2.484, 11.771], [-14.805, 3.038, 11.653], [-3.286, 2.924, 12.256], [-11.975, 5.188, 12.317], [-6.227, 2.986, 12.484], [-9.054, 0.271, 12.622], [-14.849, 0.244, 12.925], [-3.12, 0.13, 13.137], [-0.994, 2.93, 13.576], [-9.232, 3.041, 14.405], [-6.276, 0.313, 14.515], [-13.793, 3.179, 14.558], [-11.692, 0.694, 14.731], [-3.838, 2.964, 14.932], [-1.167, 0.725, 15.351], [-11.595, 3.338, 16.784], [-9.004, 0.361, 16.448], [-0.937, 3.535, 16.574], [-14.199, 0.49, 16.624], [-6.577, 3.152, 16.392], [-3.82, 0.266, 16.633], [-11.556, 0.597, 18.441], [-8.956, 3.096, 18.491], [-1.134, 0.719, 18.482], [-14.188, 3.098, 18.668], [-6.472, 0.512, 18.358], [-3.759, 3.058, 18.114], [-11.506, 3.241, 20.734], [-9.057, 0.368, 20.343], [-1.439, 3.423, 20.216], [-14.058, 0.301, 20.337], [-6.06, 3.353, 20.237], [-3.853, 0.439, 20.276]]}}], "notes_on_the_results": {"notes": ["in all of its cells the two crystals have mixed, so the interface isn't abrupt: the barrier there is that of the mixed layer found, and not of the contact's own crystal and face, and the interface energy includes the heat of that reaction, as far as this thin cell and short search let it go", "the search could add or remove atoms at the chemical potentials given, as if from a reservoir, and the interface energy includes what that gained; had the two crystals been their only source, with pure elements left over, the same cells would give −0.99 J/m², or less if those elements reacted in turn"]}, "run_times": ["structure search with the learned potential PET-MAD, 4 runs (73 to 143 atoms): 354 to 722 s each on 16 vCPUs (AMD EPYC, Intel Xeon).", "r²SCAN relaxation in our DFT code, 2 runs (73 to 141 atoms): 67 to 169 s each on 16 vCPUs (AMD EPYC).", "r²SCAN single point in our DFT code (73 atoms): 157 s on 16 vCPUs (Intel Xeon).", "r²SCAN single point in our DFT code (141 atoms): 239 s on 16 vCPUs (AMD EPYC)."]}